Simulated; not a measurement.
{"formula": "Zr6MnSe2", "space_group": "P-62m", "property": "magnetic ground state among collinear orders", "method": {"name": "r²SCAN", "program": "dft", "known_error": "On metals of V to Ni other than oxides and halides in our tests, it told rightly whether a magnet has a net moment or is an antiferromagnet in 82 of 96, made strong magnets' net moments 14% too large on average, and gave moments to 13 of 22 that have no magnetic order. Its competing phases and elements may have used any of our builds. Put on one zero, their energies agreed within 0.13 meV per atom in nine of ten, but about one magnetic run in fifty ended in another state."}, "notes": ["The moments are spins alone, and a site's is that within a sphere whose radius is about 0.4 of its atom's shortest bond.", "A label such as Zr1 counts that element's sites, in the structure's order.", "Moments that are too large can reverse the polarisation's sign, as they do in iron.", "In our tests r²SCAN made most magnetic metals' net moments too large, a few by over half. A weak moment can be several times too large, and even a large one may not be real."], "caution": "Some of these results are doubtful; see the notes after them.", "structure": {"cell": {"a": 7.495, "c": 3.649}, "sites": [["Zr", "3f", 0.4174, 0, 0], ["Zr", "3g", 0.7523, 0, 0.5], ["Mn", "1a", 0, 0, 0], ["Se", "2d", "1/3", "2/3", 0.5]], "relaxed_in": "r²SCAN", "starting_structure": "a calculated one from the Alexandria database"}, "values": {"magnetic_order": "ferromagnetic", "kind_of_order_is_decided_in_this_method": true, "net_moment_μB_per_formula_unit": 2.01, "magnetisation_T": 0.13, "site_moments_μB": {"Zr1": 0.04, "Zr2": -0.12, "Mn": 2.47}, "spin_polarisation_at_fermi_level_percent": -12, "list_of_orders": [{"order": "parallel spins", "energy_meV_per_magnetic_atom": 0}, {"order": "spins opposed in none of the Mn–Mn pairs at 3.65 Å and 2/3 at 7.49 Å", "energy_meV_per_magnetic_atom": 4.8}, {"order": "spins opposed in half of the Mn–Mn pairs at 3.65 Å and 2/3 at 7.49 Å", "energy_meV_per_magnetic_atom": 88}, {"order": "spins opposed in half of the Mn–Mn pairs at 3.65 Å and none at 7.49 Å", "energy_meV_per_magnetic_atom": 88}, {"order": "spins opposed in all of the Mn–Mn pairs at 3.65 Å and none at 7.49 Å", "energy_meV_per_magnetic_atom": 192}]}, "ground_state": {"method": "r²SCAN", "program": "dft", "energy_above_hull_meV_per_atom": 46}, "notes_on_the_results": {"notes": ["By their coarse meshes of k-points, the list's energies can be several meV off.", "The polarisation is averaged over about 0.1 eV, and is negative since it favours the minority spin.", "This is the lowest state found from 11 collinear starts. The list's distances and energies, per Mn, are from rougher runs with fewer k-points, on the structure relaxed from parallel spins. With the full k-points, and relaxed only where that promised a gain, the best other state lies 10.4 meV per Mn higher. The list leaves out further states, from +193 up."]}}